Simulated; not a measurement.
{"formula": "BaHoAuTe3", "space_group": "Cmcm", "property": "refractive index and optical absorption", "method": {"name": "r²SCAN+rVV10 by independent particles, moved to HSE06's gap, without excitons, local fields, phonons or spin–orbit coupling", "program": "our DFT code", "known_error": "We have no test with 4f electrons held in the core, and in our tests on 54 other crystals with direct gaps over 1.2 eV, it missed the refractive index measured below the gap by 3% on average."}, "notes": ["If p, d or f levels of Au and Te form a band edge, spin–orbit coupling mixes them, which can brighten a weak or forbidden transition, though not one that parity forbids, and can shrink the spread between polarisations. The 4f electrons of Ho are held in the core, so every transition from or to them is missing, and the real crystal can absorb light below these onsets.", "The onsets share the error of HSE06's gap. In our tests on six semiconductors with 4f electrons in the core, HSE06's gap was narrower than the measured one, mostly an edge of absorption, by 0.35 eV on average and by up to 0.6.", "Coordinates of k are in the reciprocal axes of the conventional cell.", "The remaining notes are on the crystal's structure and ground state.", "Ho is calculated as trivalent, with its 4f electrons held in the core, so their moment and levels are left out. Its PAW file is pslibrary's, regenerated with an added f projector that was set by agreement with VASP.", "Without spin–orbit coupling, a narrow gap in r²SCAN+rVV10 of a compound of Sb, Te, Hg or Tl can be too wide as well as too narrow.", "With spin–orbit coupling a gap in r²SCAN+rVV10 is usually too narrow, so it needn't be nearer the real one than the gap without.", "The ground state's values with spin–orbit coupling are our DFT code's without it, plus the changes that VASP finds in r²SCAN, since our DFT code can't add it with our PAW files that hold 4f electrons in the core."], "caution": "Some of these results are doubtful; see the notes after them.", "structure": {"cell": {"a": 4.438, "b": 14.913, "c": 11.357}, "sites": [["Ba", "4c", 0, 0.2419, 0.25], ["Ho", "4a", 0, 0, 0], ["Au", "4c", 0, 0.5363, 0.25], ["Te", "4c", 0, 0.9216, 0.25], ["Te", "8f", 0, 0.3605, 0.5493]], "relaxed_in": "r²SCAN+rVV10", "starting_structure": "a calculated one from the Alexandria database"}, "values": {"refractive_index_at_long_wavelengths": 2.98, "electronic_permittivity": 8.9, "refractive_index_at_589_nm": 3.46, "refractive_index_at_589_nm_by_polarisation": {"along a": 3.42, "along b": 3.42, "along c": 3.54}, "birefringence_at_long_wavelengths": 0.099, "birefringence_at_589_nm": 0.125, "abbe_number": null, "onset_of_direct_absorption_at_1_per_μm_eV": 1.85, "onset_above_band_gap_eV": 0.71, "onset_of_direct_absorption_at_10_per_μm_eV": 2.81, "direct_absorption_at_589_nm_per_μm": 3.7, "efficiency_of_an_ideal_solar_cell_0.5_μm_thick_by_direct_absorption_percent": 18.5}, "ground_state": {"method": "r²SCAN+rVV10", "program": "our DFT code", "energy_above_hull_meV_per_atom": 0, "magnetic_order_without_4f_moments": "none"}, "notes_on_the_results": {"notes": ["Every transition is moved up by 0.35 eV, which makes the least direct gap 1.45 eV, as in HSE06. The band gap in HSE06 is 1.15 eV, and without phonons nothing is absorbed between the two.", "The transition across r²SCAN+rVV10's least direct gap, at a point near k = (0, 0.5, 0), is weak: its Kane energy 2|p|²/m is 0.23 eV, as a mean over polarisations (0.68 along a, 0.00 along b and 0.00 along c). The first transition at that point whose mean Kane energy is 1 eV or more lies 1.09 eV higher.", "Direct absorption that is under 1 per μm, but can still matter in a thick piece, begins at the least direct gap of 1.45 eV.", "Some polarisation reaches 1 per μm at 1.45 eV, and at 2.11 eV all of them do, a spread of 0.66 eV. By axis, it is first reached at 1.45 eV along a, 1.91 eV along b and 2.11 eV along c. In between, the strongest absorption falls back to 1.7 per μm, at 1.76 eV.", "Up to 8 eV, the mean ε₂, smoothed by 0.1 eV, has a peak of 17 at 3.5 eV.", "Light of 589 nm lies above the direct gap, so the index there is the real part of a complex one, which we haven't tested and which can change fast with the wavelength. The mean index rises by 0.2826 from 656 to 486 nm, for an Abbe number of 8.7, which doesn't count, since the crystal absorbs at or near those wavelengths.", "Sunlight (AM1.5G) offers 42.6 mA/cm² above the band gap of 1.15 eV, of which a film 500 nm thick on a mirror, with no reflection at its front, absorbs 24.0 by direct transitions. With only the radiative loss of a perfect absorber with that gap, a film's efficiency would be 18.5%. With so indirect a gap a real film also absorbs with a phonon's help, as silicon does, and could be far more efficient.", "Spin–orbit coupling, which is left out, narrows the least direct gap by an estimated 0.17 eV, and may move the onsets by as much. The absorption at 589 nm could then be much stronger.", "The remaining notes are on the crystal's structure and ground state.", "The ground state's band edges weren't searched for again with spin–orbit coupling, so its gap with that may be too wide."]}, "run_times": {"this_property": ["Our DFT code, HSE06 single point with band energies (12 atoms, 48 k-points, bands at 1 k-point): 5.0 min on 16 vCPUs (Intel Xeon).", "Our DFT code, r²SCAN+rVV10 single point with independent-particle optics (12 atoms, 96 k-points, 174 bands, k·p interpolation between the k-points): 1.9 min on 4 vCPUs (Intel Xeon).", "Our DFT code, r²SCAN+rVV10 single point with independent-particle optics (12 atoms, 96 k-points, 1 k-point for the optics, 40 empty bands): 96 s on 4 vCPUs (Intel Xeon).", "Together these used 94 vCPU-minutes."]}}